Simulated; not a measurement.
{"formula": "MnCu4Sn", "space_group": "F-43m", "property": "phonon-limited electrical resistivity", "method": {"name": "Harmonic phonons and their coupling to each spin's electrons by linear response in PBEsol, without spin–orbit coupling, and then the Boltzmann equation with the spins held in the ground state's order, whose result our own script scales to the converged plasma energies", "program": "dft", "known_error": "It leaves out magnons and disorder of the spins, and in our tests it gave 0.24 to 0.79 times the measured resistivities of seven magnets that are ordered at 300 K, and Fe's current a polarisation of 21%, against 77% measured in a film (arXiv:2412.20531)."}, "notes": ["The mesh of phonons stands for a supercell 14 Å wide.", "Magnons and disorder of the spins are left out. They add to the resistivity and mix the two spins' currents, the more so the nearer the ordering temperature is, which isn't calculated here.", "A magnet's phonons are interpolated plainly, with no correction from the mesh for the Fermi surface, which can put λ a fifth or more off.", "These numbers are for spins that are held in order, which can itself make directions differ. If the real crystal orders only below 300 K, or not at all, then at 300 K its current isn't polarised, and any disordered moments may scatter more than the phonons do.", "It's in PBEsol since we don't run r²SCAN's linear response on magnets.", "The remaining notes are on the crystal's structure and ground state.", "r²SCAN can give a metal moments that are too large, or that the real one lacks, and can choose the wrong order."], "caution": "Some of these results are doubtful; see the notes after them.", "values": {"resistivity_300K_microohm_cm": 18, "current_weighted_mean_free_path_300K_nm": 15, "size_of_the_currents_spin_polarisation_percent": 0, "carriers_by_spin": {"each": {"plasma_energy_eV": 2.4, "states_at_fermi_level_per_eV_per_atom": 0.1, "electron_phonon_coupling_lambda": 0.17, "transport_electron_phonon_coupling": 0.18}}}, "structure": {"cell": {"a": 6.924}, "sites": [["Mn", "4a", 0, 0, 0], ["Cu", "16e", 0.6256, 0.6256, 0.6256], ["Sn", "4c", 0.25, 0.25, 0.25]], "relaxed_in": "r²SCAN", "starting_structure": "a calculated one from the Materials Project"}, "measured": ["The measured Néel temperature is 110 K (Provino et al., Acta Materialia, 2013)."], "ground_state": {"method": "r²SCAN", "program": "dft", "energy_above_hull_meV_per_atom": 5, "magnetic_order": "antiferromagnetic"}, "notes_on_the_results": {"notes": ["The values aren't for the structure given, but for the one to which it relaxes again in PBEsol, where its volume is 2.6% smaller. The moments within its atoms' spheres are 8% below the ground state's.", "The two spins conduct alike along every direction, so the current isn't polarised.", "Any mean free path isn't scaled to the converged plasma energies, and its convergence wasn't checked. With an eighth of the points on the mesh for the Fermi surface, the resistivity differs by 9%. For any spin that carries much of the current, the full mesh's density of states is within 3% of the converged one. The phonons' own mesh wasn't refined. At q = (0.25, 0.75, 0.25) and q = (0.25, −0.25, 0.25) in the reciprocal axes of the cell that is given, where a distortion would double the magnetic cell, the phonons are merely interpolated, so an instability there could be missed."]}, "run_times": {"this_property": ["PBEsol single point, 2 runs (12 atoms, spin-polarised): 11 s (64 k-points) and 37 s (500 k-points) on 4 vCPUs (Intel Xeon).", "PBEsol relaxation (12 atoms, 256 k-points, spin-polarised, 5 steps): 30 s on 4 vCPUs (Intel Xeon 6975P-C).", "PBEsol DFPT electron–phonon coupling with its ground state and Boltzmann resistivity (12 atoms, 128 k-points, 16-point q-mesh, 3,456-point fine k- and q-mesh, spin-polarised): 6.3 h on 60 vCPUs (Intel Xeon).", "Together these used 377 vCPU-hours."]}}